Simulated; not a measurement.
{"property": "adsorption energy", "adsorbate": "SiMe3Cl", "adsorbate_name": "chlorotrimethylsilane", "adsorbate_formula": "C3H9ClSi", "surface": "W(110), with half a layer of O in threefold hollows (2×1)", "series": ["Adsorption of trimethylsilyl compounds, Me3SiX, on W(110), with half a layer of O in threefold hollows (2×1), changing the group X", "Adsorption of the methylchlorosilanes on W(110), with half a layer of O in threefold hollows (2×1), changing the number of Cl", "Adsorption of SiMe3Cl on metals with adsorbed O, changing the metal, with its usual cover of O"], "definition": "The energy of the slab with one adsorbate, less those of the relaxed clean slab and the free adsorbate, so that a negative one means binding. It has no zero-point, thermal or spin–orbit term.", "method": "Plane-wave PAW DFT, with a dipole correction and Gaussian smearing of 0.2 eV, extrapolated to none. r²SCAN+rVV10 relaxed the slabs at a cutoff of 570 eV with a Γ-centred 3×3 mesh. rev-vdW-DF2 and vdW-DF2 each relaxed the lowest structure and its references again, with no search of its own (so a looser form may be lower in it) and with the slab scaled to its own lattice, at 510 eV (570 for vdW-DF2). The free adsorbate is in a box, at Γ with 0.01 eV of smearing, relaxed from a conformer that the learned potential OrbMol chose. The DFT code's cutoffs are the middle of a smooth edge, and its single points have its search for lower electronic states. The slab's runs have no spin.", "slab": "The slab was cut from the bulk crystal, with 4 atomic layers. The lowest 2 are held at the bulk's places. Its cell has 64 W and 8 O, and one adsorbate on one side, which is 0.88 per nm².", "search": "The learned potential PET-MAD with D3 and another learned potential proposed poses from 240 starts and 48 further moves. DFT took a few steps in 13 trials, and went on to relax 7. The search was for the whole molecule, and didn't look for its reactions, whose products may lie much lower. Starts were put in contact, so a barrier may lie between the gas and a structure here.", "known_errors": "This sort of face wasn't checked against measurements. On others r²SCAN+rVV10 mostly bound small adsorbates too strongly, with mean errors of 23% for atoms, radicals and CO on bare metals, 31% for other molecules there and 41% on bare conducting compounds. Against the RPA on its own structures, on Cu, Ru, Mo and TiN, r²SCAN+rVV10 bound molecules more strongly by 0.42 eV on average (44%, in 38 cases), and atoms and radicals by 0.45 eV (12%, in 17). rev-vdW-DF2 did so by 21% and 13%. In 70 random cases, two searches that were at least as thorough as this one differed by over 0.05 eV in five (by up to 1.2 eV, or about 50%), and in a sixth only one of them found a minimum with the molecule whole. So a lower structure is missed in a few per cent or more. In 25 cases, 1.3 to 2 times the area moved the energy by 0.02 eV on average (1%), and 0.19 at most. On ten metallic faces two more held layers moved CO's and O's energies by 0.06 eV on average (2%), and by 0.13 at most.", "adsorption_energy_eV": {"r²SCAN+rVV10": -0.65, "rev-vdW-DF2": -0.55, "vdW-DF2": -0.49}, "agreement": "The 3 functionals agree on the sign. They span 0.16 eV, or 25% of r²SCAN+rVV10's value.", "lower_product_from_another_start": {"about": "So in r²SCAN+rVV10 the whole adsorbate is at best metastable. The barrier to this wasn't calculated and may be high, and other products may lie lower.", "binding": "It is split into C3H9Si (bonded to the surface's O) and Cl (bonded to the surface's W). Within the adsorbate 1 Si–Cl bond opened.", "energy_from_the_same_zero_eV": {"r²SCAN+rVV10": -1.8, "rev-vdW-DF2": -1.55, "vdW-DF2": -1.18}}, "log10_of_the_desorption_rate_per_s": {"about": "Only an estimate, which takes the binding energy for the barrier. Its prefactor of 1e16 per second is assumed, and could be off by two or three powers of ten. Each 0.1 eV of error in the energy is about another, and r²SCAN+rVV10 mostly binds too strongly, so the true rate is probably higher, and may lie outside the range. A reaction may come first.", "150 °C": {"r²SCAN+rVV10": 8, "range_over_the_functionals": [8, 10]}, "300 °C": {"r²SCAN+rVV10": 10, "range_over_the_functionals": [10, 12]}}, "in_r²SCAN+rVV10": {"geometry": {"about": "A bond here is a distance within 0.4 Å of the sum of two covalent radii, or 0.3 Å with H.", "binding": "Its Cl is bonded to 1 W of the surface.", "bonds_to_the_surface": {"adsorbate Cl (which had bonds to 1 Si) to surface W (which had 1 O among its neighbours)": {"ang": [2.9], "bond_index_ICOBI": [0.15]}}, "height_of_its_lowest_Cl_over_the_outermost_O_ang": 1.64, "its_most_changed_bonds_free_and_adsorbed_ang": {"Si–Cl": [[2.081, 2.139]], "Si–C": [[1.859, 1.849], [1.859, 1.853], [1.859, 1.857]]}, "largest_move_in_the_slab_but_for_H_ang": {"O": 0.07}, "shortest_distance_to_its_periodic_images_ang": 6.36}, "parts_of_the_energy_eV": {"straining_the_slab": 0.06, "straining_the_adsorbate": 0.05, "between_its_periodic_images_without_the_slab": 0.0, "joining_the_two_in_those_shapes": -0.76}, "rVV10's_term_within_the_whole_eV": -0.47, "bader_charges_e": {"net_on_the_adsorbate's_atoms": 0.05, "at_its_closest_bonds_before_and_after": {"adsorbate Cl (which had bonds to 1 Si)": [-0.81, -0.77], "surface W (which had 1 O among its neighbours)": [0.38, 0.46]}}, "dipole_of_the_free_adsorbate_debye": 2.26, "work_function_clean_and_covered_eV": [5.13, 4.05], "d_band_centre_of_the_clean_site_from_the_fermi_level_eV": {"W": -0.18}, "other_relaxed_structures": [{"binding": "No atom of it is within bonding distance of the surface, and it has no ordinary hydrogen bond.", "energy_from_the_same_zero_eV": -0.47}], "structure": {"about": "In Å, from the slab's nearest atom, with z along the outward normal.", "cell_ang": [[10.951, 0.0, 0.0], [-3.65, 10.325, 0.0], [0.0, 0.0, 29.0]], "adsorbate": ["Si -1.24 -2.18 3.07", "C 0.48 -1.51 3.08", "H 0.59 -0.81 3.92", "H 1.22 -2.30 3.20", "H 0.69 -0.97 2.16", "C -1.69 -3.04 4.65", "H -1.70 -2.32 5.48", "H -2.68 -3.49 4.59", "H -0.97 -3.82 4.90", "C -2.52 -0.94 2.57", "H -3.49 -1.40 2.38", "H -2.65 -0.20 3.37", "H -2.22 -0.39 1.67", "Cl -1.31 -3.77 1.64"], "nearest_atoms_of_the_slab": ["O 0.00 0.00 0.00", "O 0.97 -2.54 0.00", "O -4.57 -2.58 0.00", "W -0.54 -3.41 -1.13", "W -1.44 -0.81 -1.22", "O -3.67 -5.17 -0.01", "W -3.17 -3.51 -1.14", "W 1.42 -0.92 -1.16", "O -5.48 0.00 0.00", "W -4.06 -0.93 -1.15", "W -2.36 1.76 -1.19", "O -0.93 2.58 0.01", "W -2.25 -6.10 -1.15", "O 1.81 -5.16 0.00"]}}, "as_the_other_functionals_relaxed_it": {"rev-vdW-DF2": {"lattice_longer_by_percent": 0.3, "bond_from_its_Cl_to_W_ang": 2.91}, "vdW-DF2": {"lattice_longer_by_percent": 2.7, "binding": "No atom of it is within bonding distance of the surface, and it has no ordinary hydrogen bond.", "distance_from_its_Cl_to_W_ang": 3.52}}, "orbital_levels_from_the_vacuum_eV": {"about": "An empty level within 1.2 eV of the vacuum is left out.", "r²SCAN+rVV10": {"free_adsorbate": {"highest_filled": -7.3}}}, "runs_below": "They are those on the slab with its adsorbate, and any that ran out of memory. The references' had like inputs, and are left out with their warnings. The first steps were stopped after six on purpose, which the DFT code can call a failure.", "run_times": ["relaxations with a learned potential, and not DFT (86 atoms): 10 s on one shared H100.", "search for poses with the learned potential PET-MAD-S 1.6.0 and D3 (86 atoms): 1,204 s on 16 vCPUs (AMD EPYC).", "r²SCAN+rVV10 first steps from several poses in the DFT code, 4 runs (86 atoms): 1,128 to 3,406 s each on 8 vCPUs (AMD EPYC).", "r²SCAN+rVV10 relaxation, 7 runs (86 atoms): 250 to 2,002 s each on 8 vCPUs (AMD EPYC).", "r²SCAN+rVV10 single point, 5 runs (86 atoms): 296 to 574 s each on 16 vCPUs (AMD EPYC, Intel Xeon).", "run in the DFT code that needed more memory, 3 runs: 176 to 581 s each on 8 vCPUs (AMD EPYC, Intel Xeon).", "rev-vdW-DF2 relaxation, 2 runs (86 atoms): 792 to 1,088 s each on 8 vCPUs (AMD EPYC).", "rev-vdW-DF2 single point, 2 runs (86 atoms): 87 to 147 s each on 16 vCPUs (AMD EPYC, Intel Xeon).", "vdW-DF2 relaxation, 2 runs (86 atoms): 595 to 1,337 s each on 16 vCPUs (AMD EPYC, Intel Xeon).", "vdW-DF2 single point, 2 runs (86 atoms): 113 to 114 s each on 16 vCPUs (AMD EPYC)."]}